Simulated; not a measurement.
{"formula": "Mn3Pd2Te8", "space_group": "C2/m", "property": "orbital make-up of the electronic states", "method": {"name": "r²SCAN+rVV10, with Löwdin's projections of the states", "program": "our DFT code", "known_error": "In our tests on 61 crystals, our DFT code and VASP agreed within 0.05 eV on a centre and 1 point on a share nine times in ten, but another choice of orbitals often changes a share by 10 to 60% of itself, and typically moves a centre by 0.1 eV, or by 0.3 for an early metal's d and 0.7 for a metal's p."}, "notes": ["Our DFT code projects the states on free atoms' orbitals, made orthogonal by Löwdin's method, and our own script averages over energy, so counts and shares are approximate.", "A shell's centre is the mean energy of the middle 80% of its filled states, over all its element's atoms, and its marks are the means around their 10% and 90% points. Its count includes its share of the bonds, so a formally empty shell has one too.", "Energies are from the Fermi level, and states are counted down to −12 eV, or −17 for Te 5s and Te 5p. A shell may have gaps between its marks, so its centre is a mean and needn't be a level. Weight in a distant band can pull a mark far out, and the centre too.", "Densities of states are of both spins, and are converged to about 5%, except beside narrow peaks and in dips. Those at the Fermi level are averaged over about 0.1 eV, so beside a steep edge they take in its tail.", "The rest of the states lies in shells that aren't named, such as most elements' outer s, or in no orbital, as between the atoms. Most metals' empty p shells aren't projected on, so their neighbours' counts and shares take in part of that weight.", "These states are calculated without spin–orbit coupling, which would split Te 5p.", "The remaining notes are on the crystal's structure and ground state.", "r²SCAN+rVV10 can give a metal moments that are too large, or that the real one lacks, and can choose the wrong order."], "structure": {"cell": {"a": 13.712, "b": 7.824, "c": 6.552, "beta": 109.07}, "sites": [["Mn", "2a", 0, 0, 0], ["Mn", "4h", 0, 0.2541, 0.5], ["Pd", "4i", 0.2526, 0, 0.4858], ["Te", "4i", 0.1225, 0, 0.7364], ["Te", "4i", 0.3817, 0, 0.2467], ["Te", "8j", 0.127, 0.249, 0.2556]], "relaxed_in": "r²SCAN+rVV10", "starting_structure": "a calculated one from the Alexandria database"}, "values": {"filled_shells": {"Mn 3d": {"electrons_per_atom": 5.5, "centre_eV": -3.47, "lower_mark_eV": -4.7, "upper_mark_eV": -1.7}, "Pd 4d": {"electrons_per_atom": 9.2, "centre_eV": -3.48, "lower_mark_eV": -5.0, "upper_mark_eV": -1.7}, "Te 5s": {"electrons_per_atom": 1.9, "centre_eV": -11.51, "lower_mark_eV": -12.4, "upper_mark_eV": -7.8}, "Te 5p": {"electrons_per_atom": 4.4, "centre_eV": -3.1, "lower_mark_eV": -5.3, "upper_mark_eV": -0.8}}, "states_at_the_fermi_level_per_eV_per_atom": 0.5, "mean_states_per_eV_per_atom_in_ranges_from_the_fermi_level": {"−1.5 to 0 eV": 0.52, "−0.3 to 0 eV": 0.49, "0 to 0.3 eV": 0.5, "0 to 1.5 eV": 0.61}, "shares_at_the_fermi_level_percent": {"Te 5p": 65, "Mn 3d": 14, "Pd 4d": 13, "Te 5s": 3, "the rest": 5}, "states_at_the_fermi_level_per_eV_per_atom_of_its_element": {"Mn 3d": 0.3, "Pd 4d": 0.44, "Te 5s": 0.022, "Te 5p": 0.52}}, "ground_state": {"method": "r²SCAN+rVV10", "program": "our DFT code", "energy_above_hull_meV_per_atom": 95, "magnetic_order": "antiferromagnetic"}, "notes_on_the_results": {"notes": ["Within 1.5 eV of the Fermi level the density of states, per eV and atom and averaged over about 0.1 eV, is highest (0.83) at the lower end of that range. Within 1.5 eV of the Fermi level it is lowest (0.41) at −1.00 eV."]}, "run_times": {"this_property": ["Our DFT code, r²SCAN+rVV10 single point with density of states (26 atoms, 90 k-points, 450-point k-mesh for the density of states, spin-polarised): 3.5 min on 16 vCPUs (AMD EPYC)."]}}